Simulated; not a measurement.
{"fragment": "Ir(cyclo[CCH2CH2CHCHCH2CH2CH])(MeCp)", "formula": "IrC14H18", "abbreviations": {"MeCp": "methylcyclopentadienyl, C6H7"}, "face": "Ir(111)", "about": "Part of a network of reactions for the thermal atomic layer deposition of Ir on itself. The slab was cut from the crystal at rev-vdW-DF2's lattice (a = 3.859 Å), and is 11.1 Å thick, with its lowest 67% of atoms held. In rev-vdW-DF2's tests of this slab with Cl, CO and an adatom, a finer k-mesh than the energies' moved an energy of adsorption by up to 0.02 eV (1.0%), a wider cell (where the site was the same) by 0.05 eV (2.3%), and more held layers by 0.06 eV (2.9%), where the percentages are of those energies' mean size.", "method": "Plane-wave PAW DFT. rev-vdW-DF2 made the structures and vibrations, from starts that learned potentials proposed, and r²SCAN+rVV10, optB88-vdW and RPBE are single points on those structures. optB88-vdW is close kin to rev-vdW-DF2, so their agreement shows little, and RPBE has no dispersion, so it binds large fragments too weakly. A star marks what is adsorbed. Each fragment is alone in its cell on a clean face, where a film that grows is crowded and rough. Energies are electronic, with no zero-point energy unless they say so. The slab is Ir150, with its lowest 100 atoms held, in a cell of 1.61 nm² by 30 Å, with a dipole correction. Its k-mesh is 2×2 shifted for structures and 3×3 shifted for energies, which are extrapolated from a Gaussian smearing of 0.2 eV. Each energy had a search for lower electronic states. rev-vdW-DF2's also tested for a magnet, and the other methods have spin only where it found one. Free molecules and solids were relaxed in rev-vdW-DF2 too, in cells and meshes of their own, and each method has one cutoff for them and the slab. Atoms count as bonded within 1.22 times the sum of their covalent radii plus 0.1 Å, and hollows of different stacking aren't told apart. Wavenumbers are with the slab held still, so by the reduced mass the stretch of a bond to one of its atoms is too low, by up to about half where that atom is much the lighter.", "search": "The learned potential PET-MAD relaxed 112 starts, which were made by docking it at random sites. It then tried 96 changes to the lowest. Another learned potential relaxed 144 more starts. DFT relaxed 2 of the proposed structures.", "known_errors": ["Against 9 binding energies of H, O and small molecules on Ru, Rh and Ir, derived from measurements, the mean absolute error was 0.33 eV (29% of the mean size) in rev-vdW-DF2, 0.49 (43%) in r²SCAN+rVV10, 0.33 (29%) in optB88-vdW and 0.29 (25%) in RPBE. In rev-vdW-DF2, all of them were too strong. RPBE's error is mostly that of NH₃ and two alkanes, which it binds too weakly or not at all. In rev-vdW-DF2, 7 differences between them of over 0.2 eV (0.61 on average) were 25% off, and 100% had the right sign. So rev-vdW-DF2 missed our pass mark (0.2 eV and 25%, with differences under 50% off and 85% right in sign). Trends between faces are barely tested. No measured case had a halogen, a precursor or a large ligand, or was on Mo or a compound.", "In all 26 whole reactions that were checked against tabulated enthalpies (of metal halides, carbonyls and RuO₄), all four methods put the way from the gaseous precursor to the film too far uphill, by a mean 1.6 to 1.9 eV a molecule (47% to 57% of the mean size). Their spread doesn't show this error, and how it's shared among the steps is unknown.", "A random 75 early fragments were searched again, about three times as hard and from another seed. In rev-vdW-DF2 that found a state over 0.1 eV lower (3% of a mean formation energy) in 6 of them, by at most 0.8 eV. The larger ones among them had had about 50 to 65 starts on PET-MAD, where later ones have 112."], "first_starts_that_became_something_else_on_PET-MAD": {"Ir(cyclo[CCH2CH2CHCHCH2CH2CH])(cyclo[C(CH3)CHCCHCH])* + H*": 10, "Ir(cyclo[CCH2CH2CHCHCH2CH2CH])(cyclo[C(CH3)CCHCHCH])* + H*": 4, "Ir([CH]1[CH2][CH2][CH]2[CH][CH2][CH2][C]12)(MeCp)*": 3, "IrH(cyclo[CCH2CH2CHCHCH2CH2CH])(cyclo[C(CH3)CHCCHCH])*": 1, "others": 1}, "formation_energy_eV": {"reaction": "Ir(solid) + 14 CH4(g) → Ir(cyclo[CCH2CH2CHCHCH2CH2CH])(MeCp)* + 19 H2(g)", "rev-vdW-DF2": 11.35, "r²SCAN+rVV10": 12.56, "optB88-vdW": 11.4, "RPBE": 16.49, "range": "5.14 eV, 40% of their mean size (1.21 eV without RPBE)", "signs": "agree"}, "in_rev-vdW-DF2": {"bonded": "Ir to 4 Ir; C to 1 Ir (×5)", "bonds_to_the_slab_Å": {"Ir1–Ir(s)": [2.54, 2.61, 2.95, 3.01], "C6–Ir(s)": [2.21], "C9–Ir(s)": [2.16], "C11–Ir(s)": [2.13], "C13–Ir(s)": [2.22], "C15–Ir(s)": [2.03]}, "own_bonds_Å": {"C2–C6": 1.5, "Ir1–C7": 2.15, "C6–C7": 1.52, "C7–C9": 1.52, "C9–C11": 1.52, "C6–C13": 1.45, "C11–C13": 1.48, "Ir1–C15": 2.2, "Ir1–C16": 2.15, "C15–C16": 1.44, "C16–C18": 1.52, "C18–C21": 1.55, "Ir1–C24": 2.2, "C21–C24": 1.53, "Ir1–C26": 2.23, "C24–C26": 1.42, "C26–C28": 1.51, "C15–C31": 1.52, "C28–C31": 1.53}, "bader_charge_e": 0.03, "bader_charges_e": {"Ir1": 0.39, "C2": 0.03, "C6": -0.05, "C7": -0.09, "C9": -0.09, "C11": -0.09, "C13": -0.1, "C15": -0.19, "C16": -0.08, "C18": 0.05, "C21": 0.05, "C24": -0.08, "C26": -0.08, "C28": 0.04, "C31": 0.04}, "work_function_eV": {"clean": 5.75, "with_it": 4.39}, "d_band_centre_of_the_bonded_atoms_when_clean_eV": -2.13, "largest_move_of_a_slab_atom_Å": 0.32, "wavenumbers_cm-1": "56 69 94 117 128 143 154 170 195 202 208 231 253 259 288 332 346 355 373 388 430 440 444 478 537 559 577 615 646 666 687 729 787 793 797 836 850 856 857 874 877 883 900 915 951 955 971 973 983 993 998 1002 1035 1045 1068 1129 1132 1153 1168 1183 1193 1196 1205 1215 1222 1259 1263 1271 1299 1307 1337 1347 1351 1354 1383 1408 1419 1426 1429 1441 1457 2753 2890 2896 2908 2909 2926 2930 2947 2951 2967 2974 2975 2988 2994 2999 3014 3018 3035", "poses_and_their_eV_above_it_on_the_structures_mesh": [["Ir to 4 Ir; C to 1 Ir (×5)", 0.0], ["Ir to 3 Ir; C to 1 Ir (×5)", 0.36]], "structure_Å": "Ir1 0.00 0.00 2.10; C2 -2.87 2.55 3.04; H3 -2.82 2.42 4.14; H4 -3.73 3.19 2.81; H5 -1.96 3.09 2.73; C6 -2.98 1.20 2.39; C7 -2.03 0.10 2.81; H8 -1.99 0.11 3.92; C9 -2.66 -1.16 2.26; H10 -2.40 -2.10 2.76; C11 -4.15 -0.90 2.10; H12 -4.84 -1.48 2.74; C13 -4.26 0.58 2.15; H14 -5.20 1.07 2.41; C15 1.87 1.14 2.33; C16 0.77 1.79 3.00; H17 0.32 2.66 2.50; C18 0.61 1.78 4.51; H19 1.37 2.44 4.98; H20 -0.37 2.24 4.73; C21 0.65 0.36 5.13; H22 1.64 0.16 5.57; H23 -0.06 0.32 5.97; C24 0.31 -0.76 4.15; H25 -0.56 -1.36 4.43; C26 1.25 -1.40 3.30; H27 1.02 -2.43 3.00; C28 2.71 -1.03 3.25; H29 3.15 -1.51 2.34; H30 3.25 -1.48 4.11; C31 2.95 0.48 3.17; H32 2.99 0.94 4.17; H33 3.94 0.67 2.70; Ir(s) -1.97 -1.26 0.21; Ir(s) 0.75 -1.32 -0.02; Ir(s) -0.66 1.20 -0.04; Ir(s) 2.06 1.14 0.32; Ir(s) -3.37 1.19 0.21; Ir(s) -4.71 -1.26 0.08"}, "notes_on_the_results": {"doubts": ["It has a ring that lies on the slab, and holds its Ir by only one carbon, so it's well on the way to splitting."]}, "run_times": ["a search for a fragment's poses with the learned potential PET-MAD (183 atoms): 1,845 s on 16 vCPUs (AMD EPYC).", "relaxations with a learned potential, and not DFT (183 atoms): 45 s on one shared H100.", "rev-vdW-DF2 relaxation of a slab, 3 runs (150 to 183 atoms): 177 to 809 s each on 16 vCPUs (AMD EPYC).", "a run of the DFT code that needed more memory, 2 runs (150 to 183 atoms): 260 to 339 s each on 16 vCPUs (AMD EPYC).", "rev-vdW-DF2 single point on a slab, with a search for lower electronic states, 2 runs (150 to 183 atoms): 962 to 1,240 s each on 32 vCPUs (AMD EPYC).", "r²SCAN+rVV10 single point on a slab, with a search for lower electronic states, 2 runs (150 to 183 atoms): 475 to 1,076 s each on 16 vCPUs (AMD EPYC).", "optB88-vdW single point on a slab, with a search for lower electronic states, 2 runs (150 to 183 atoms): 189 to 363 s each on 16 vCPUs (AMD EPYC).", "RPBE single point on a slab, with a search for lower electronic states, 2 runs (150 to 183 atoms): 123 to 267 s each on 16 vCPUs (AMD EPYC).", "rev-vdW-DF2 single point on a slab, with a search for lower electronic states (150 atoms): 111 s on 16 vCPUs (AMD EPYC).", "rev-vdW-DF2 force constants of an adsorbate by finite differences in the DFT code, 6 runs (183 atoms): 1,800 to 2,921 s each on 16 vCPUs (AMD EPYC)."]}